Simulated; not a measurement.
{"formula": "AcMgHgH", "space_group": "P4/nmm", "property": "relaxed structure and formation energy", "method": {"name": "r²SCAN", "program": "our DFT code", "known_error": "On compounds other than oxides and halides in our tests, it missed measured formation enthalpies by 0.06 eV per atom and volumes by 1.6% on average."}, "notes": ["A learned potential took the relaxation's first steps, and DFT finished it. No distortion of lower symmetry was looked for, except any that an order of spins or orbitals brings, so the crystal may be unstable against one.", "The values with spin–orbit coupling rest on a further run, with no atom moved. All the others leave it out. In our tests on six compounds, our DFT code and VASP differed by 0.01 eV per atom on average in the coupling's effect on the formation energy.", "The hull is built from a list of measured and predicted phases of these elements, in the same method. Most of those were relaxed by a learned potential and then loosely by DFT, which in a few left the potential's cell as it was.", "The states at the Fermi level are averaged over about 0.1 eV.", "The formation energy leaves out zero-point energy, which matters with so much hydrogen.", "The formation energy is relative to fcc Ac, hcp Mg, solid Hg and H₂ molecules.", "Our list of phases has no other structure of this formula, so none was compared.", "Actinium has no stable isotope, so this crystal is radioactive."], "structure": {"origin_choice": 2, "cell": {"a": 4.46, "c": 9.102}, "sites": [["Ac", "2c", 0.25, 0.25, 0.3549], ["Mg", "2a", 0.75, 0.25, 0], ["Hg", "2c", 0.25, 0.25, 0.7946], ["H", "2b", 0.75, 0.25, 0.5]], "relaxed_in": "r²SCAN", "before_relaxation": {"source": "a calculated one from the Alexandria database", "space_group": "P4/nmm", "origin_choice": 2, "cell": {"a": 4.482, "c": 9.053}, "sites": [["Ac", "2c", 0.25, 0.25, 0.3557], ["Mg", "2a", 0.75, 0.25, 0], ["Hg", "2c", 0.25, 0.25, 0.7916], ["H", "2b", 0.75, 0.25, 0.5]]}}, "values": {"formation_energy_eV_per_atom": -0.54, "energy_above_hull_meV_per_atom": 0, "cohesive_energy_eV_per_atom": 2.55, "band_gap_eV": 0.0, "states_at_fermi_level_per_eV_per_atom": 0.49, "unenhanced_sommerfeld_coefficient_mJ_per_K2_per_mol_of_atoms": 1.15, "density_g_per_cm3": 8.31, "volume_Å3_per_atom": 22.63, "magnetic_order": "none", "formation_energy_with_spin_orbit_eV_per_atom": -0.577, "band_gap_with_spin_orbit_eV": 0.0, "states_at_fermi_level_with_spin_orbit_per_eV_per_atom": 0.47, "dimensions_of_bonding": 3, "is_polar": false, "nearest_neighbours_Å": {"Ac–H": 2.59, "Mg–Hg": 2.91}, "neighbours": {"Ac": "4 H at 2.59 Å, 4 Hg at 3.43 Å, 4 Mg at 3.93 Å and 4 Ac at 4.11 Å [1 more Hg at 4.00 Å]", "Mg": "4 Hg at 2.91 Å and 4 Mg at 3.15 Å", "Hg": "4 Mg at 2.91 Å and 4 Ac at 3.43 Å", "H": "4 Ac at 2.59 Å [HAc₄ tetrahedron, angles 105 to 119°]"}, "lowest_mixture_of_other_formulas": [{"formula": "AcMg2Hg2", "space_group": "I4/mmm", "share_of_atoms": 0.625, "formation_energy_eV_per_atom": -0.441, "structure_is_from": "Alexandria"}, {"formula": "AcH2", "space_group": "Fm-3m", "share_of_atoms": 0.375, "formation_energy_eV_per_atom": -0.688, "structure_is_from": "the Materials Project"}], "energy_above_that_mixture_meV_per_atom": -6}, "notes_on_the_results": {"notes": ["Through its 4 H, Ac shares edges with 4 Ac, and corners with 4 Ac (Ac–H–Ac 119°). That count leaves out Mg and Hg.", "No lower state came from starting with parallel spins."]}, "run_times": {"relaxation_and_ground_state": ["The learned potential PET-MAD, first guess at the structure, which DFT may not use (8 atoms): 21 s on 4 vCPUs (AMD EPYC).", "Our DFT code, r²SCAN single point, 5 runs (8 atoms): from 14 s (192 k-points, light settings) to 83 s (192 k-points, spin-polarised, light settings) on 4 vCPUs (Intel Xeon), summing to 3.1 min.", "Our DFT code, r²SCAN relaxation (8 atoms, 196 k-points, 6 steps): 90 s on 4 vCPUs (Intel Xeon).", "Our DFT code, r²SCAN single point with band energies (8 atoms, 294 k-points, bands at 126 k-points): 45 s on 4 vCPUs (Intel Xeon).", "Our DFT code, r²SCAN single point with density of states (8 atoms, 128 k-points, 1,024-point k-mesh for the density of states): 37 s on 4 vCPUs (Intel Xeon).", "Our DFT code, r²SCAN+SOC single point with density of states (8 atoms, 128 k-points, 1,024-point k-mesh for the density of states): 75 s on 16 vCPUs (Intel Xeon).", "Together these used 45 vCPU-minutes."]}}